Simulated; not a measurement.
{"formula": "Sc2SbS", "space_group": "Pnma", "property": "Mössbauer parameters", "of": {"nucleus": "121Sb"}, "method": {"name": "r²SCAN", "program": "dft", "known_error": "In our tests its isomer shifts missed 16 measured ones by 0.5 mm/s on average, and its quadrupole couplings missed 83 measured ones of various elements, three of them Sb's, by 10% in the median."}, "notes": ["The parameters are for atoms at rest. Velocities are for the γ ray of 37.13 keV. The coupling is eQVzz, for the ground level's tabulated quadrupole moment Q of −543 mb (Stone, IAEA, INDC(NDS)-0833, 2021).", "The isomer shift is against InSb, from the density at the nucleus by a straight line that is fitted to the measured shifts of 16 sites. In our tests that line put InSb itself at +0.47 mm/s, and not at zero. How well it ranks similar crystals hasn't been tested.", "Spin–orbit coupling is left out, which can move the gradients at and beside Sb. In our tests it moved some heavy elements' by next to nothing, and Bi's in Bi₂Se₃ by over half."], "values": {"sites": {"Sb": {"isomer_shift_mm_per_s": 1.64, "quadrupole_coupling_mm_per_s": -0.59, "Vzz_1e21_V_per_m2": 1.36, "asymmetry": 0.73, "Vzz_axis": "along b"}}}, "structure": {"cell": {"a": 6.696, "b": 3.995, "c": 13.206}, "sites": [["Sc", "4c", 0.1611, 0.25, 0.2432], ["Sc", "4c", 0.2381, 0.25, 0.5052], ["Sb", "4c", 0.0932, 0.25, 0.8586], ["S", "4c", 0.4185, 0.25, 0.1033]], "relaxed_in": "r²SCAN", "starting_structure": "a calculated one from the Open Quantum Materials Database"}, "ground_state": {"method": "r²SCAN", "program": "dft", "energy_above_hull_meV_per_atom": 0, "magnetic_order": "none"}, "notes_on_the_results": {"notes": ["By Löwdin's projections, Sb's valence shell holds 1.59 s and 4.14 p electrons, of which the p orbital along the axis of Vzz holds 1.35 electrons, and the two across it 1.40 each on average. These counts move charge from anions to cations, so they compare only between sites with like neighbours, and to about 0.03 electron. In our tests an imbalance of under 0.2 electron followed the gradient poorly. In a few test crystals an s electron was worth about −19 mm/s of shift, and a p electron +1."]}, "run_times": {"this_property": ["r²SCAN single point with electric field gradients, 2 runs (16 atoms): 16 s (576 k-points) and 17 s (252 k-points) on 16 vCPUs.", "r²SCAN single point (16 atoms, 252 k-points): 15 s on 16 vCPUs (AMD EPYC).", "Together these used 13 vCPU-minutes."]}}